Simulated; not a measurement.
{"series": "addition to dangling bonds, as the face changes (reaction: GeH₂(g) → GeH₂*; crystal: Ge; cover of the other sites: H)", "what_changes": "the face", "about": "These values are gathered from the members' own records, and the series may have further members that aren't given here. A pair of members is compared in the methods that have both. The methods disagree on it if two put it in opposite orders, each by more than any stated margin, and it's otherwise too close to tell if one is within that margin. Signs are counted likewise. A percentage is null where the mean size is within the margin. Agreement between methods doesn't show that they're right.", "quantities": [{"quantity": "the largest rise on the whole way from the reactants to the products, any desorption included, in eV", "methods_and_checks": ["Plane-wave PAW DFT on slabs in the DFT code, with no zero-point terms. A learned potential proposed the structures, r²SCAN+rVV10 converged them, and any other method is a single point on those. This sort of step missed our check against measurements. Against the measured activation energy of acetylene's sticking on Si(001), with zero-point terms added and the lowest of our mechanisms, r²SCAN+rVV10 was 0.50 eV too low (311% of its size). On the same structures the error was 0.48 eV (302%) in HSE06-D3(BJ), 0.41 eV (255%) in rev-vdW-DF2, 0.01 eV (6%) in RPBE. An apparent activation energy of sticking is only a rough measure of the saddle's energy from the gas. RPBE has no dispersion term, so can put a state that dispersion binds, as it does a large adsorbed molecule, far too high. The methods' agreement is therefore also counted without it. A value “on a cluster” is a hybrid's on the slab, corrected to the named method on a cluster that is cut from it, and so isn't independent of that hybrid's."], "members": [{"member": "(001)-2×1, at the two atoms of one dimer (bare Ge and bare Ge)", "note": "No saddle was found.", "r²SCAN+rVV10": 0.0}, {"member": "(110), at two bonded surface atoms (bare Ge and bare Ge)", "note": "No saddle was found.", "r²SCAN+rVV10": 0.0}]}, {"quantity": "the reaction energy, in eV", "methods_and_checks": ["Plane-wave PAW DFT on slabs in the DFT code, with no zero-point terms. A learned potential proposed the structures, r²SCAN+rVV10 converged them, and any other method is a single point on those. This sort of step missed our check against measurements. Against the measured activation energy of acetylene's sticking on Si(001), with zero-point terms added and the lowest of our mechanisms, r²SCAN+rVV10 was 0.50 eV too low (311% of its size). On the same structures the error was 0.48 eV (302%) in HSE06-D3(BJ), 0.41 eV (255%) in rev-vdW-DF2, 0.01 eV (6%) in RPBE. An apparent activation energy of sticking is only a rough measure of the saddle's energy from the gas. RPBE has no dispersion term, so can put a state that dispersion binds, as it does a large adsorbed molecule, far too high. The methods' agreement is therefore also counted without it. A value “on a cluster” is a hybrid's on the slab, corrected to the named method on a cluster that is cut from it, and so isn't independent of that hybrid's."], "members": [{"member": "(001)-2×1, at the two atoms of one dimer (bare Ge and bare Ge)", "r²SCAN+rVV10": -2.72, "HSE06-D3(BJ)": -2.67, "rev-vdW-DF2": -2.15, "RPBE": -1.77, "ωB97M-V on a cluster": -2.41}, {"member": "(110), at two bonded surface atoms (bare Ge and bare Ge)", "r²SCAN+rVV10": -2.28, "CCSD(T) on a cluster": -2.16, "HSE06-D3(BJ)": -2.26, "rev-vdW-DF2": -1.68, "RPBE": -1.27, "ωB97M-V on a cluster": -1.98}], "agreement": {"margin": 0.03, "all methods but RPBE and ωB97M-V on a cluster and CCSD(T) on a cluster": {"on_each_member's_sign": {"agree": 2, "disagree": 0}, "on_each_pair's_order": {"agree": 1, "disagree": 0}}, "all methods": {"on_each_member's_sign": {"agree": 2, "disagree": 0}, "on_each_pair's_order": {"agree": 1, "disagree": 0}}, "HSE06-D3(BJ) against r²SCAN+rVV10": {"on_each_member's_sign": {"agree": 2, "disagree": 0}, "on_each_pair's_order": {"agree": 1, "disagree": 0}, "mean_difference": 0.035, "mean_absolute_difference_as_percent_of_the_mean_size": 1.4, "mean_absolute_difference_in_changes_between_members_as_percent_of_their_mean_size": 6.8}, "rev-vdW-DF2 against r²SCAN+rVV10": {"on_each_member's_sign": {"agree": 2, "disagree": 0}, "on_each_pair's_order": {"agree": 1, "disagree": 0}, "mean_difference": 0.585, "mean_absolute_difference_as_percent_of_the_mean_size": 23.4, "mean_absolute_difference_in_changes_between_members_as_percent_of_their_mean_size": 6.8}, "RPBE against r²SCAN+rVV10": {"on_each_member's_sign": {"agree": 2, "disagree": 0}, "on_each_pair's_order": {"agree": 1, "disagree": 0}, "mean_difference": 0.98, "mean_absolute_difference_as_percent_of_the_mean_size": 39.2, "mean_absolute_difference_in_changes_between_members_as_percent_of_their_mean_size": 13.6}, "ωB97M-V on a cluster against r²SCAN+rVV10": {"on_each_member's_sign": {"agree": 2, "disagree": 0}, "on_each_pair's_order": {"agree": 1, "disagree": 0}, "mean_difference": 0.305, "mean_absolute_difference_as_percent_of_the_mean_size": 12.2, "mean_absolute_difference_in_changes_between_members_as_percent_of_their_mean_size": 2.3}}}]}